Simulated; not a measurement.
{"formula": "NaNbO2", "space_group": "P6_3/mmc", "property": "Seebeck coefficient against doping and temperature", "of": {"carriers": "electrons"}, "method": {"name": "Boltzmann equation at a constant relaxation time, on r²SCAN's bands with spin–orbit coupling", "program": "The DFT code and BoltzTraP2 26.3.1", "known_error": "In our only tests with gaps over 1 eV in r²SCAN, on three oxides and TiCoSb, whose gaps reach 2.2 eV, it fell short of all 14 measured coefficients, typically by a third. Our checks add no k-points between the lines that a note describes, so a value can occasionally be off by several times what they show, above all where many bands cross near an edge, as in a supercell."}, "notes": ["Each mass is that of one parabolic band with as many electrons and the same conductivity or Seebeck coefficient.", "The values without an axis are for grains of all orientations side by side.", "While one sign of carrier conducts, the coefficient depends on how the relaxation time changes with energy, and not on its length. The second set of values has scattering in proportion to the density of states, which in doped crystals missed measurements by more, nearly always falling short, and sometimes had the wrong sign.", "Doping only moves the Fermi level in the static crystal's bands, which is crude at 10²¹ per cm³. Phonon drag and polarons are left out, and whether the crystal can be so doped or so heated isn't calculated.", "The remaining notes are on the crystal's structure and ground state.", "The gap in r²SCAN is typically 20 to 30% too narrow, by our tests."], "caution": "Some of these results are doubtful; see the notes after them.", "structure": {"cell": {"a": 2.957, "c": 11.507}, "sites": [["Na", "2a", 0, 0, 0], ["Nb", "2c", "1/3", "2/3", 0.25], ["O", "4f", "1/3", "2/3", 0.6367]], "relaxed_in": "r²SCAN", "starting_structure": "a measured one from the Crystallography Open Database"}, "values": {"net_doping_per_cm3": [1e+18, 1e+19, 1e+20, 1e+21], "seebeck_coefficient_microvolt_per_K": {"300 K": [-673, -475, -278, -106], "600 K": [-769, -571, -374, -192], "900 K": [-831, -633, -435, -246]}, "seebeck_coefficient_with_scattering_by_density_of_states_microvolt_per_K": {"300 K": [-636, -438, -243, -73], "600 K": [-723, -524, -328, -146], "900 K": [-778, -582, -384, -197]}, "seebeck_coefficient_by_axis_microvolt_per_K": {"a": {"300 K": [-677, -479, -283, -120], "600 K": [-792, -594, -398, -217], "900 K": [-856, -658, -460, -268]}, "c": {"300 K": [-667, -469, -272, -84], "600 K": [-726, -528, -330, -133], "900 K": [-763, -565, -366, -170]}}, "conductivity_over_relaxation_time_1e18_per_ohm_m_s": {"300 K": [0.016, 0.16, 1.6, 13], "600 K": [0.014, 0.14, 1.4, 13], "900 K": [0.013, 0.13, 1.3, 12]}, "conductivity_over_relaxation_time_by_axis_1e18_per_ohm_m_s": {"a": {"300 K": [0.014, 0.14, 1.4, 12], "600 K": [0.013, 0.13, 1.3, 13], "900 K": [0.014, 0.14, 1.4, 14]}, "c": {"300 K": [0.02, 0.2, 2.0, 16], "600 K": [0.014, 0.14, 1.4, 12], "900 K": [0.01, 0.1, 1.0, 8.7]}}, "undoped_seebeck_coefficient_microvolt_per_K": {"900 K": 379}, "undoped_seebeck_coefficient_with_scattering_by_density_of_states_microvolt_per_K": {"900 K": 916}, "undoped_seebeck_coefficient_by_axis_microvolt_per_K": {"a": {"900 K": 439}, "c": {"900 K": null}}, "undoped_conductivity_over_relaxation_time_1e18_per_ohm_m_s": {"900 K": 0.00027}, "undoped_conductivity_over_relaxation_time_by_axis_1e18_per_ohm_m_s": {"a": {"900 K": 0.00032}, "c": {"900 K": null}}, "undoped_carriers_of_each_sign_per_cm3": {"900 K": 6000000000000000.0}, "fermi_level_above_the_conduction_band_bottom_eV": {"300 K": [-0.14, -0.08, -0.02, 0.07], "600 K": [-0.34, -0.22, -0.1, 0.04], "900 K": [-0.56, -0.38, -0.2, -0.01]}, "conductivity_mass_in_electron_masses": {"300 K": [1.7, 1.7, 1.8, 2.1], "600 K": [2.1, 2.1, 2.1, 2.2], "900 K": [2.2, 2.2, 2.2, 2.3]}, "seebeck_mass_in_electron_masses": {"300 K": [4.0, 4.0, 4.0, 3.9], "600 K": [4.2, 4.2, 4.3, 4.5], "900 K": [4.6, 4.6, 4.6, 4.7]}, "highest_power_factor_over_relaxation_time_1e10_W_per_m_K2_s": {"300 K": 17, "600 K": 47, "900 K": 75}, "doping_at_that_power_factor_per_cm3": {"300 K": 4e+20, "600 K": 1e+21, "900 K": 1e+21}, "seebeck_coefficient_at_that_power_factor_microvolt_per_K": {"300 K": -164, "600 K": -192, "900 K": -246}, "gap_of_these_bands_eV": 1.71}, "ground_state": {"method": "r²SCAN", "program": "dft", "energy_above_hull_meV_per_atom": 0, "magnetic_order": "none"}, "notes_on_the_results": {"notes": ["The bands have a gap of 1.71 eV, against a gap of 1.72 eV without spin–orbit coupling.", "Within 0.3 eV of their bottom, the conduction bands have minima at a point near k = (0.08, 0.07, 0) (6 valleys), at Γ (one valley, 0.07 eV higher), at A (one valley, 0.10 eV higher), at K (2 valleys, 0.16 eV higher) and further off at other points. Here k is in the reciprocal axes of the conventional cell. Valleys with a barrier of under 15 meV between them count as one. Where two bands cross, the interpolation can make the crossing look like a valley.", "The sums count the calculated bands' states within 1.2 eV of the band edges, with BoltzTraP2's limit on the Fermi function's argument (fd._FD_XMAX) set to 60. For the second set, our script finds the mean squared velocity at each energy in bins of 0.005 meV, on up to eight randomly shifted k-meshes.", "BoltzTraP2 interpolated the bands from 231 k-points that symmetry leaves distinct, and misses further points near the edges by about 2 meV. The crystal's lattice planes lie up to 11.5 Å apart, so each k-point near a band edge was put on a line of 16 across the zone, at right angles to those planes. As a check, the sums were repeated with lines of half as many, and with a Fourier series that is smoother from one line to the next, each time with other random shifts. That changes the given tables of Seebeck coefficients and conductivities by 2% or less, with a coefficient's size taken as at least 86 μV/K and at most 500. Any that it changes by over 5%, or doesn't give, is null, as is an axis's coefficient wherever its conductivity is. So is any mass or power factor that rests on one, or itself changes by over 10%, or whose best doping isn't settled.", "The undoped values hang on the gap, and the coefficient above all on the assumption that electrons and holes have the same relaxation time. At 900 K they hold only for a perfect crystal, since a real one's defects can outnumber so few carriers. At 300 and 600 K so few carriers cross the gap that they aren't given.", "The highest power factor is sought among the dopings of 10¹⁷ to 10²¹ per cm³ that give the coefficient the carriers' own sign, and leave the Fermi level within 0.5 eV of the gap. At 600 and 900 K it is still rising at one of those limits."]}, "run_times": {"this_property": ["r²SCAN+SOC single point with band energies, 2 runs (8 atoms, 128 k-points): 5 s (bands at 63 k-points) and 8 s (bands at 84 k-points) on 16 vCPUs (AMD EPYC).", "r²SCAN+SOC single point with band energies (8 atoms, 128 k-points, bands at 122 k-points): 25 s on 4 vCPUs (Intel Xeon).", "BoltzTraP2, band interpolation and Boltzmann transport, 3 runs (8 atoms, 8 bands): from 12 s (139 irreducible k-points) to 21 s (231 irreducible k-points) on 4 vCPUs (AMD EPYC), summing to 53 s.", "BoltzTraP2, band interpolation and search for valleys (8 atoms, 8 bands, 115 irreducible k-points): 4 s on 4 vCPUs (AMD EPYC).", "Together these used 8.9 vCPU-minutes."]}}